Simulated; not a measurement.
{"material": "A free film of monoclinic (P2₁/c) Hf0.5Zr0.5O2 with (100) faces, 6 layers of cations thick, at its crystal's own lattice, with 1 × (HF taken up) on each face of the cell", "series": ["A free film of monoclinic (P2₁/c) Hf0.5Zr0.5O2 with (100) faces, 6 layers of cations thick, at its crystal's own lattice, with both faces ended alike. What changes is the ending.", "A free film of Hf0.5Zr0.5O2 with faces that come from the fluorite cube's {100}, 6 layers of cations thick, at its crystal's own lattice, with 1 × (HF taken up) on each face of the cell. What changes is the phase and its face.", "A free film of a compound in the phase monoclinic (P2₁/c) with (100) faces, 6 layers of cations thick, at its crystal's own lattice, with 1 × (HF taken up) on each face of the cell. What changes is the compound.", "A free film of monoclinic (P2₁/c) Hf0.5Zr0.5O2 with (100) faces, 6 layers of cations thick, at its crystal's own lattice, with n × (HF taken up) on each face of the cell. What changes is the number n."], "method": "Plane-wave PAW DFT in VASP 6.6.1, with static nuclei and a 600 eV cutoff, on a neutral periodic film of Hf6Zr6O24F2H2 with 14 Å of vacuum and a dipole correction. It was cut from the crystal's r²SCAN+rVV10 structure (indexed on a cell of 5.107, 5.209 and 5.268 Å at 90.0°, 99.2° and 90.0°), with a face of 5.209 × 5.268 Å at 90.0°. Hf and Zr fill alternate planes, which cross the film. Energies are on a 2×2 k-mesh that is shifted off Γ. Levels are on a 2×2 one with Γ, which can miss a band's edge, and so are HSE06's energies, as differences from r²SCAN+rVV10's. One-shot HSE06 is HSE06's energy and levels on r²SCAN+rVV10's orbitals, without self-consistency. There is no vibrational energy, substrate or electrode. The learned potential PET-MAD, with an electrostatic term of ours, relaxed 423 arrangements of a face on 1 cut of the crystal, with the inside held, and then 48 whole films. It also relaxed 5 starts made from the forms that like films take at another thickness or strain, in a smaller cell or in a like compound, or from its own with Hf and Zr exchanged. With steps from PET-MAD, r²SCAN+rVV10 relaxed 3 structures, and this is the lowest that keeps the phase. The others ended +0.01 and +0.06 eV from it. No larger cell was searched, and no other phase unless this film or a like one fell into it. Every atom was free, with no symmetry. The other functionals' values are single points on that structure and on its crystal's. By our own marks, a film keeps its phase if at most a twentieth of its middle layers' bonds break, as few are new, and as vectors they lie within 0.42 Å of the crystal's on average. A bond that moves by over 1.2 Å counts as broken.", "known_errors": ["We have no measured energy for this sort of ending.", "The crystals' ionisation energies in HSE06, one-shot or self-consistent, against 9 from photoemission on oxides and GaN: 7% off on average (our mark is 10%), and 3 are too large in size; the changes between them are 71% off (mark 50%), and 24 of 27 go the right way. This missed our marks.", "A search with twice the effort, from another seed, found a lower form, by over 0.02 J/m², in 3 of 34 films with an ending or moved ions that keep their phase. The largest gain was 0.09 J/m², or 8% of their mean surface energy.", "The records give the forms so found, but a film with no such start may have missed as much.", "With hydrogen on the faces, the levels depend on which of several nearly tied arrangements is lowest. In 33 of our first 94 watered films with several forms, those within 0.1 eV of each other differed by over 0.5 eV in the vacuum's step, and by up to 1.9 eV, or 30% of an ionisation energy.", "In PBEsol, Quantum ESPRESSO's energies for each area differ from VASP's by 1.1% on average, in 82 of our bare films.", "On average over the 306 of our bare Hf0.5Zr0.5O2 films that had both, one-shot HSE06 differs from self-consistent HSE06 by 0.2% in the energy for each area, +0.05 eV (+0.6%) in the ionisation energy and +0.13 eV (+2.4%) in the gap."], "thickness_at_the_crystal's_density_nm": 1.51, "r²SCAN+rVV10_phase": "Of the 40 bonds that its middle has as cut, it has broken 0, and it has made 0 new. As vectors they lie 0.02 Å from the crystal's. The coordination there is 6.8. So it keeps its phase.", "energies": {"about": "The film's energy over that of its crystal and the gases, for the area of its two faces, so it's their mean. The cell takes up 2 HF, as free molecules at 0 K.", "surface_energy_J_per_m2": {"r²SCAN+rVV10": 0.632, "r²SCAN": 0.464, "PBEsol": 0.423, "LDA": 0.449, "one-shot HSE06": 0.436, "HSE06": 0.43, "spread_as_percent_of_the_main_value": 33}, "the_compound's_usual_phase": "monoclinic (P2₁/c)", "the_film's_energy_over_that_phase's_crystal_and_the_gases_meV_per_cation": {"r²SCAN+rVV10": 180.5, "r²SCAN": 132.4, "PBEsol": 120.8, "LDA": 128.2, "one-shot HSE06": 124.4, "HSE06": 122.7}, "coverage": "3.64 × (HF taken up) per nm²", "energy_of_the_change_from_the_bare_film_eV": {"for": "each (HF taken up)", "r²SCAN+rVV10": -2.452, "r²SCAN": -2.349, "PBEsol": -2.181, "LDA": -2.515, "one-shot HSE06": -2.195, "HSE06": -2.2, "methods_agree_on_the_sign": "yes"}}, "r²SCAN+rVV10_stress": {"about": "The film's stress beyond its crystal's, as the mean of its two faces. It's positive where a face would shrink, and x is along the cell's first axis.", "surface_stress_N_per_m": {"xx": 0.58, "yy": -0.42, "xy": 0.0}}, "levels_eV": {"the_top's_vacuum_over_the_bottom's": {"r²SCAN+rVV10": 0.0, "r²SCAN": 0.0, "PBEsol": 0.0, "LDA": 0.0, "HSE06": 0.0}, "about_the_edges": "Against the vacuum beside each face. The film's own edges are its last filled and first empty levels, wherever in the film they lie. The crystal's edges are those of the bulk, placed by the mean potential at the middle layers' cations, so they leave out surface states and confinement.", "the_film's_own_edges": {"r²SCAN+rVV10": {"top": {"ionisation_energy": 8.32, "electron_affinity": 3.92}, "bottom": {"ionisation_energy": 8.32, "electron_affinity": 3.92}, "gap": 4.4}, "one-shot HSE06": {"top": {"ionisation_energy": 9.06, "electron_affinity": 3.46}, "bottom": {"ionisation_energy": 9.06, "electron_affinity": 3.46}, "gap": 5.6}, "HSE06": {"top": {"ionisation_energy": 9.12, "electron_affinity": 3.62}, "bottom": {"ionisation_energy": 9.12, "electron_affinity": 3.62}, "gap": 5.5}}, "the_crystal's_edges": {"r²SCAN+rVV10": {"top": {"ionisation_energy": 8.28, "electron_affinity": 4.02}, "bottom": {"ionisation_energy": 8.28, "electron_affinity": 4.02}, "gap": 4.27}, "one-shot HSE06": {"top": {"ionisation_energy": 9.02, "electron_affinity": 3.57}, "bottom": {"ionisation_energy": 9.02, "electron_affinity": 3.57}, "gap": 5.45}, "HSE06": {"top": {"ionisation_energy": 9.08, "electron_affinity": 3.73}, "bottom": {"ionisation_energy": 9.08, "electron_affinity": 3.73}, "gap": 5.35}}, "change_in_the_crystal's_ionisation_energy_from_the_bare_film_as_the_faces'_mean": {"r²SCAN+rVV10": 0.45, "one-shot HSE06": 0.46, "HSE06": 0.51, "methods_agree_on_the_sign": "yes"}}, "r²SCAN+rVV10_structure": {"about": "Coordinations are Hoppe's effective ones, with their weighted bond lengths. An anion's charge is Bader's, with its hydrogens'. A face's anions are those down to 1.2 Å under its outer layer of cations.", "space_group_within_0.05_A": "P2_1", "its_cut_leaves_two_like_faces": true, "the_crystal": {"coordination": 6.7, "bond_A": 2.134, "bader_charge_e": 2.66, "anions": ["4 O on 3 cations at 2.09 Å, -1.31 e", "4 O on 4 cations at 2.20 Å, -1.36 e"]}, "layers_of_cations_from_the_top": {"coordination": [5.7, 6.7, 6.8, 6.8, 6.7, 5.7], "bond_A": [2.091, 2.133, 2.134, 2.134, 2.133, 2.091], "bader_charge_e": [2.64, 2.66, 2.66, 2.66, 2.66, 2.64]}, "spacings_between_them_A": [2.261, 2.795, 2.248, 2.795, 2.261], "their_changes_from_the_crystal's_percent": [0.4, 0.1, -0.1, 0.1, 0.5], "each_face's_anions_and_any_foreign_ones_inside": {"top": ["1 F on 1 cation at 1.96 Å, -0.73 e", "1 O on 2 cations at 1.96 Å, -1.20 e", "2 O on 4 cations at 2.22 Å, -1.37 e", "1 OH on 2 cations at 2.11 Å, -0.64 e"], "bottom": ["1 F on 1 cation at 1.96 Å, -0.73 e", "1 O on 2 cations at 1.96 Å, -1.20 e", "2 O on 4 cations at 2.22 Å, -1.37 e", "1 OH on 2 cations at 2.11 Å, -0.64 e"]}, "cell_A": [[5.209, 0.0, 0.0], [0.0, 5.268, 0.0], [0.0, 0.0, 29.6]], "fractional_positions": {"F": "0.1852 0.7144 0.7643; 0.6854 0.0806 0.2357", "H": "0.5131 0.6327 0.7631; 0.0132 0.1636 0.2369", "O": "0.6430 0.5465 0.7451; 0.7659 0.0442 0.7437; 0.2473 0.0039 0.6816; 0.2393 0.4970 0.6789; 0.7595 0.4809 0.6626; 0.7370 0.9869 0.6583; 0.1544 0.8980 0.5984; 0.3407 0.3921 0.5974; 0.8410 0.2492 0.5726; 0.6528 0.7433 0.5723; 0.2582 0.1605 0.5091; 0.2406 0.6573 0.5090; 0.7406 0.1386 0.4910; 0.7581 0.6355 0.4909; 0.1527 0.0527 0.4277; 0.3407 0.5470 0.4274; 0.8407 0.4041 0.4027; 0.6545 0.8980 0.4017; 0.2371 0.8096 0.3417; 0.2594 0.3154 0.3374; 0.7392 0.2994 0.3211; 0.7473 0.7925 0.3184; 0.2656 0.7524 0.2563; 0.1429 0.2501 0.2549", "Zr": "0.9418 0.7590 0.7143; 0.4501 0.7329 0.6325; 0.9554 0.9042 0.5383; 0.4554 0.8917 0.4618; 0.9500 0.0634 0.3676; 0.4418 0.0374 0.2857", "Hf": "0.5451 0.2402 0.7032; 0.0401 0.2376 0.6323; 0.5412 0.4050 0.5377; 0.0411 0.3910 0.4623; 0.5400 0.5588 0.3677; 0.0450 0.5562 0.2968"}}, "run_times": ["a crystal's r²SCAN+rVV10 relaxation in VASP, with steps from PET-MAD (12 atoms): 255 s on 16 vCPUs (AMD EPYC).", "a search of the faces with the learned potential PET-MAD, 5 runs (36 to 40 atoms): 131 to 186 s each on 16 vCPUs (AMD EPYC, Intel Xeon).", "a film's r²SCAN+rVV10 relaxation in VASP, with steps from PET-MAD, 6 runs (36 to 40 atoms): 414 to 886 s each on 16 vCPUs (AMD EPYC, Intel Xeon).", "relaxations with the learned potential PET-MAD, 3 runs (36 to 40 atoms): 20 to 22 s each on 8 vCPUs (AMD EPYC, Intel Xeon).", "a film's single points in VASP, in r²SCAN+rVV10, r²SCAN, PBEsol and the LDA, with Bader's charges by critic2, 2 runs (36 to 40 atoms): 462 to 533 s each on 16 vCPUs (AMD EPYC, Intel Xeon).", "a film's one-shot HSE06 single point in VASP, after one in r²SCAN+rVV10, 2 runs (36 to 40 atoms): 462 to 550 s each on 16 vCPUs (AMD EPYC).", "a film's HSE06 single point in VASP, after one in r²SCAN+rVV10, 2 runs (36 to 40 atoms): 2,430 to 2,773 s each on 32 vCPUs (AMD EPYC, Intel Xeon).", "a crystal's single points in VASP, in r²SCAN+rVV10, r²SCAN, PBEsol and the LDA, with Bader's charges by critic2 (12 atoms): 189 s on 8 vCPUs (AMD EPYC).", "a crystal's one-shot HSE06 single point in VASP, after one in r²SCAN+rVV10, 2 runs (12 atoms): 116 to 210 s each on 8 vCPUs (AMD EPYC).", "a crystal's HSE06 single point in VASP, after one in r²SCAN+rVV10 (12 atoms): 523 s on 16 vCPUs (Intel Xeon).", "a crystal's single points in VASP, in r²SCAN+rVV10, r²SCAN, PBEsol and the LDA, with Bader's charges by critic2 (12 atoms): 322 s on 16 vCPUs (AMD EPYC).", "a crystal's HSE06 single point in VASP, after one in r²SCAN+rVV10 (12 atoms): 929 s on 32 vCPUs (AMD EPYC).", "a molecule's r²SCAN+rVV10 relaxation in VASP, and its single points in the other functionals (2 atoms): 496 s on 16 vCPUs (AMD EPYC)."]}